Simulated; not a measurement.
{"formula": "C8H20AlNO", "space_group": "P-1", "property": "relaxed structure and formation energy", "method": {"name": "r²SCAN+rVV10", "program": "dft", "known_error": "On molecular and organic crystals with hydrogen in our tests, none with a Hubbard U, it put 14 formation energies 0.1 eV per atom below their measured enthalpies, and made volumes 5% too small, on average. Its competing phases and elements may have used any of our builds. Put on one zero, their energies agreed within 0.13 meV per atom in nine of ten, but about one magnetic run in fifty ended in another state."}, "notes": ["The hull is built from a list of measured and predicted phases of these elements, in the same method. Most of those were relaxed by a learned potential and then loosely by DFT, which in a few left the potential's cell as it was.", "The formation energy leaves out zero-point energy, which matters with so much hydrogen.", "The cohesive energy is relative to free atoms, and not to free molecules.", "An organic compound can lie far above the hull and still keep, since its bonds change only over high barriers.", "The groups are judged by their atoms' distances, and leave out bonds to metals.", "A label such as H1 counts that element's sites, in the structure's order.", "The formation energy is relative to N₂ molecules, H₂ molecules, fcc Al, graphite and O₂ molecules.", "Our list of phases has no other structure of this formula, so none was compared.", "In a crystal of molecules, the gap in r²SCAN+rVV10 was typically 35 to 45% narrower than by G₀W₀ in our tests."], "structure": {"cell": {"a": 7.793, "b": 8.065, "c": 9.274, "alpha": 67.19, "beta": 84.56, "gamma": 69.69}, "sites": [["N", "2i", 0.2442, 0.4278, 0.2089], ["H", "2i", 0.0331, 0.1918, 0.3932], ["H", "2i", 0.0405, 0.585, 0.3185], ["H", "2i", 0.0537, 0.797, 0.0365], ["H", "2i", 0.0923, 0.3037, 0.5025], ["H", "2i", 0.0806, 0.8919, 0.1714], ["H", "2i", 0.1641, 0.8318, 0.7917], ["H", "2i", 0.2043, 0.0583, 0.5453], ["H", "2i", 0.2495, 0.1219, 0.9344], ["H", "2i", 0.2745, 0.7852, 0.0802], ["H", "2i", 0.2799, 0.7056, 0.6728], ["H", "2i", 0.2619, 0.6926, 0.4116], ["H", "2i", 0.2587, 0.0758, 0.2053], ["H", "2i", 0.2792, 0.2672, 0.7431], ["H", "2i", 0.3158, 0.4427, 0.4967], ["H", "2i", 0.3837, 0.6578, 0.8509], ["H", "2i", 0.41, 0.231, 0.3967], ["H", "2i", 0.437, 0.2027, 0.8938], ["H", "2i", 0.4272, 0.9431, 0.3596], ["H", "2i", 0.4434, 0.5453, 0.3399], ["H", "2i", 0.4742, 0.109, 0.1839], ["Al", "2i", 0.1566, 0.4812, 0.9019], ["C", "2i", 0.1435, 0.7761, 0.1294], ["C", "2i", 0.1466, 0.1969, 0.45], ["C", "2i", 0.1727, 0.5858, 0.265], ["C", "2i", 0.2518, 0.6914, 0.7944], ["C", "2i", 0.2905, 0.2457, 0.8664], ["C", "2i", 0.2948, 0.2354, 0.3348], ["C", "2i", 0.3069, 0.5628, 0.3864], ["C", "2i", 0.3678, 0.0828, 0.2659], ["O", "2i", 0.0999, 0.446, 0.1082]], "relaxed_in": "r²SCAN+rVV10", "before_relaxation": {"source": "a measured one from the Crystallography Open Database", "space_group": "P-1", "cell": {"a": 7.966, "b": 8.212, "c": 9.458, "alpha": 67.05, "beta": 85.66, "gamma": 69.26}, "sites": [["N", "2i", 0.2408, 0.4261, 0.21], ["H", "2i", 0.057, 0.181, 0.3976], ["H", "2i", 0.0565, 0.585, 0.3126], ["H", "2i", 0.0628, 0.794, 0.0512], ["H", "2i", 0.093, 0.288, 0.4878], ["H", "2i", 0.096, 0.867, 0.1745], ["H", "2i", 0.161, 0.815, 0.7913], ["H", "2i", 0.196, 0.077, 0.5282], ["H", "2i", 0.258, 0.153, 0.9219], ["H", "2i", 0.258, 0.777, 0.0885], ["H", "2i", 0.263, 0.708, 0.6945], ["H", "2i", 0.267, 0.665, 0.4105], ["H", "2i", 0.27, 0.078, 0.213], ["H", "2i", 0.281, 0.279, 0.766], ["H", "2i", 0.3169, 0.45, 0.4838], ["H", "2i", 0.349, 0.664, 0.8575], ["H", "2i", 0.3813, 0.236, 0.3863], ["H", "2i", 0.4191, 0.212, 0.9032], ["H", "2i", 0.42, 0.966, 0.3453], ["H", "2i", 0.43, 0.534, 0.3484], ["H", "2i", 0.459, 0.105, 0.1959], ["Al", "2i", 0.1532, 0.4843, 0.9064], ["C", "2i", 0.1415, 0.7702, 0.1331], ["C", "2i", 0.1468, 0.199, 0.4456], ["C", "2i", 0.1713, 0.5814, 0.2654], ["C", "2i", 0.2405, 0.6929, 0.8014], ["C", "2i", 0.2895, 0.2562, 0.8699], ["C", "2i", 0.2904, 0.2347, 0.3345], ["C", "2i", 0.3066, 0.5537, 0.3865], ["C", "2i", 0.3617, 0.0854, 0.2671], ["O", "2i", 0.0975, 0.4484, 0.1073]]}}, "values": {"formation_energy_eV_per_atom": -0.234, "energy_above_hull_meV_per_atom": 201, "cohesive_energy_eV_per_atom": 4.1, "band_gap_eV": 4.94, "gap_is_direct": false, "least_direct_gap_eV": 5.03, "density_g_per_cm3": 1.14, "volume_Å3_per_atom": 8.12, "magnetic_order": "none", "covalent_groups_of_non_metals_per_formula_unit": {"C6H14NO": 1, "CH3": 2}, "dimensions_of_bonding": 0, "is_polar": false, "nearest_neighbours_Å": {"H–C": 1.09, "N–O": 1.46, "Al–O": 1.86}, "neighbours": {"N": "1 O at 1.46 Å and 2 C at 1.47 and 1.48 Å", "H1, H2, H3, H4, H5, H6, H7, H8, H9, H10, H11, H12, H13, H14, H15, H16, H17, H18, H19 and H20": "1 C at 1.09 to 1.10 Å", "Al": "2 O at 1.86 and 1.88 Å and 2 C at 1.96 Å [AlO₂C₂, with angles of 78, 114, 115 and 116°]", "C1, C2, C7 and C8": "3 H at 1.09 Å and 1 C at 1.52 to 1.53 Å", "C3 and C6": "1 H at 1.09 to 1.10 Å, 1 N at 1.47 to 1.48 Å and 2 C at 1.52 to 1.53 Å", "C4 and C5": "3 H at 1.09 to 1.10 Å and 1 Al at 1.96 Å", "O": "1 N at 1.46 Å and 2 Al at 1.86 and 1.88 Å"}, "shortest_distances_of_other_pairs_Å": {"Al–Al": 2.9}, "lowest_mixture_of_other_formulas": [{"formula": "CH4", "space_group": "I-43m", "share_of_atoms": 0.726, "formation_energy_eV_per_atom": -0.258, "structure_is_from": "the Materials Project"}, {"formula": "C", "share_of_atoms": 0.113}, {"formula": "NH3", "space_group": "P2_13", "share_of_atoms": 0.086, "formation_energy_eV_per_atom": -0.365, "structure_is_from": "the Materials Project"}, {"formula": "Al2O3", "space_group": "R-3c", "share_of_atoms": 0.054, "formation_energy_eV_per_atom": -3.369, "structure_is_from": "the Materials Project"}, {"formula": "AlN", "space_group": "P6_3mc", "share_of_atoms": 0.021, "formation_energy_eV_per_atom": -1.678, "structure_is_from": "the Materials Project"}], "energy_above_that_mixture_meV_per_atom": 201}, "measured": ["Measured at 153 K: a = 7.966 Å, b = 8.212 Å, c = 9.458 Å, α = 67.05°, β = 85.66° and γ = 69.26° (Mitzel et al., Dalton transactions, 2004; COD 7013677). The relaxed volume is 5.3% smaller. In the measured cell, the relaxed fractional coordinates put every atom but H within 0.11 Å of its measured place, and every H within 0.28 Å. A measured place of H is often rough, above all where it was found with X-rays, which hardly see H and put it too near the atom that it is bonded to."], "notes_on_the_results": {"notes": ["DFT reaches this structure both by itself and after a learned potential has taken the relaxation's first steps. No distortion of lower symmetry was looked for, except any that an order of spins or orbitals brings, so the crystal may be unstable against one.", "Its volume ends 5% smaller than in the measured structure from which it began. The calculation leaves out thermal and zero-point expansion.", "The strongest bonds, judged by their lengths, form separate Al₂C₁₆O₂N₂H₄₀ groups, and the shortest contact between those is H–H at 2.20 Å. Between atoms other than H it is C–C at 3.46 Å.", "No moments survive from a start with parallel spins.", "The band gap is indirect, from a point near k = (0.52, 0.2, 0.02) to Γ. The least direct gap lies at Γ. Here k is in the reciprocal axes of the conventional cell."]}, "run_times": {"relaxation_and_ground_state": ["The learned potential PET-MAD, first guess at the structure, which DFT may not use (62 atoms): 45 s on 4 vCPUs (AMD EPYC).", "r²SCAN+rVV10 single point, 2 runs (62 atoms, 18 k-points, spin-polarised): 9 to 10 s each on 16 vCPUs (AMD EPYC).", "r²SCAN+rVV10 relaxation, 4 runs (62 atoms): from 16 s (18 k-points, 5 steps) to 37 s (18 k-points, 13 steps) on 16 vCPUs, summing to 90 s.", "r²SCAN+rVV10 single point with band energies, 2 runs (62 atoms, 18 k-points): 9 s (bands at 22 k-points) and 21 s (bands at 106 k-points) on 16 vCPUs (AMD EPYC).", "Together these used 40 vCPU-minutes."]}}